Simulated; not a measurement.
{"formula": "MoSeS", "space_group": "R3m", "property": "point defect", "of": {"defect": "Se on Mo's site"}, "method": {"name": "HSE06 supercell at one k-point, with the atoms held where r²SCAN+rVV10 left them after a search in PBEsol, and corrected for its size", "program": "VASP 6.6.1, with our DFT code for the band gap and the permittivities, our DFT code for the step to the valence-band top, and pydefect 0.10.1 for the correction", "known_error": "This sort of defect wasn't checked systematically, but donors' levels deeper than 0.1 eV were 0.3 eV from measured ones on average, and anion vacancies' 0.5 eV. Any check of this hybrid's levels against measurement, here or in the notes, used r²SCAN's step from the supercell's highest filled level to the valence-band top. None was repeated with the hybrid's own step, which is used here. That step is calculated in our DFT code, and is taken to be the same in VASP."}, "notes": ["Charges from +2 to −4 were calculated, in a supercell of 48 atoms whose images lie 9.8 Å apart. There, at one mean-value k-point, away from Γ, VASP relaxed 27 defect structures with PBEsol, and then, with r²SCAN+rVV10, the best at each charge that the defect held. A relaxation stops, often at its first step in the second functional, once it is predicted to gain under 4 meV more in the first or 8 meV in the second, and that gain is counted. One that runs out of steps may have up to 50 meV left. The size correction (after Kumagai and Oba) uses a static permittivity of 6.6 to 16.0 by axis.", "Only the nearest neighbours are listed, so longer bonds may be left out."], "caution": "Some of these results are doubtful; see the notes after them.", "values": {"host_band_gap_eV": 1.37, "stable_charges": [0, -1, -2], "transition_levels": [{"charges": "0/-1", "above_valence_band_eV": 0.52, "below_conduction_band_eV": 0.85}, {"charges": "-1/-2", "above_valence_band_eV": 1.16, "below_conduction_band_eV": 0.21}]}, "structure": {"cell": {"a": 3.24, "c": 19.014}, "sites": [["Mo", "3a", 0, 0, 0], ["Se", "3a", 0, 0, 0.4223], ["S", "3a", 0, 0, 0.2534]], "relaxed_in": "r²SCAN+rVV10", "starting_structure": "a calculated one from the Open Quantum Materials Database"}, "ground_state": {"method": "r²SCAN+rVV10", "program": "our DFT code", "energy_above_hull_meV_per_atom": 7, "magnetic_order": "none"}, "notes_on_the_results": {"notes": ["VASP then ran HSE06 on five of the defect's structures and on the perfect cell, with the atoms held. Those are the states that were stable in r²SCAN or might become so, and the hybrid hasn't tested any other charge. The valence-band top is the perfect cell's highest level, moved by HSE06's own step from its k-point to the true top, and the gap of 1.4 eV is HSE06's by our DFT code. The step from the perfect cell's highest filled level to the valence-band top is 0.53 eV, by two HSE06 runs in our DFT code on r²SCAN+rVV10's structures: the perfect supercell at its one k-point, and the crystal's own cell on a k-mesh. Having only one k-point shifts that level, usually downwards through the exact exchange, and counting the step from it cancels that error.", "As the Fermi level rises through the gap, the defect's charge goes from 0 to −1, then −2. (0/−1) lies 0.52 eV above the valence-band top and 0.85 eV below the conduction-band bottom. (−1/−2) lies 1.16 eV above the valence-band top and 0.21 eV below the conduction-band bottom. No positive state was found to be stable in the gap (though the crossing (+1/0) lies only 0.10 eV inside the valence band).", "Counting from the valence-band top, the study from r²SCAN+rVV10's energies, in the same gap, has (0/−1) at 0.59 eV; (−1/−2) at 1.10 eV.", "At a charge of 0, it has 2 S at 2.41 Å, 2 Se at 2.52 Å and 2 Mo at 2.75 Å, where Mo had 3 S at 2.41 Å and 3 Se at 2.52 Å (of which 1 Se is now 3.10 Å away and 1 S is now 3.06 Å away), and lies 0.7 Å off the site. At a charge of −1, with one unpaired electron and 58% of the atoms' spin on two Mo, it has 2 S at 2.40 Å, 2 Se at 2.53 Å and 2 Mo at 2.75 Å, where Mo had 3 S at 2.41 Å and 3 Se at 2.52 Å (of which 1 Se is now 3.14 Å away and 1 S is now 3.04 Å away), and lies 0.7 Å off the site. At a charge of −2, it has 2 S at 2.39 Å, 2 Se at 2.54 Å and 2 Mo at 2.77 Å, where Mo had 3 S at 2.41 Å and 3 Se at 2.52 Å (of which 1 Se is now 3.12 Å away and 1 S is now 2.99 Å away), and lies 0.6 Å off the site.", "That near the conduction-band bottom, and at so high a charge, (−1/−2) may not lie in the gap at all, given the error of the correction for the cell's size. Not every starting structure settled in the search for a distortion that traps a hole at a charge of −2, so a lower state at a charge of −1 may have been missed.", "The remaining notes are on the crystal's structure and ground state.", "At its size, the gap in r²SCAN+rVV10 is typically 20 to 40% too narrow, by our tests, and can be under half the real one."]}, "run_times": {"this_property": ["Our DFT code, r²SCAN single point, 2 runs (3 atoms): 4 s (196 k-points) and 4 s (722 k-points) on 4 vCPUs (AMD EPYC).", "Our DFT code, r²SCAN single point with band energies, 3 runs (3 atoms): from 3 s (196 k-points, bands at 37 k-points) to 7 s (432 k-points, bands at 4 k-points) on 4 vCPUs (AMD EPYC), summing to 15 s.", "Our DFT code, HSE06 single point with band energies (3 atoms, 432 k-points, bands at 3 k-points): 31 s on 16 vCPUs (AMD EPYC).", "Our DFT code, r²SCAN DFPT Γ-point phonons, permittivity and Born charges with their ground state (3 atoms, 338 k-points, further k-points of its own for the field's response): 37 s on 4 vCPUs (AMD EPYC).", "pydefect, finite-size charge corrections, 31 runs: 2 to 4 s each on 4 vCPUs, summing to 90 s.", "Our DFT code, HSE06 single point of the perfect supercell for the step to the valence-band top (48 atoms, 1 k-point): 29 s on 16 vCPUs (Intel Xeon).", "Our DFT code, HSE06 single point with band edges for the step to the valence-band top (3 atoms, 324 k-points): 22 s on 16 vCPUs (Intel Xeon).", "Its runs, timed or not, include those on the perfect crystal, and the semilocal search for the defect's structures."]}}